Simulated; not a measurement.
{"formula": "Mg2RuH4", "space_group": "Cmcm", "property": "orbital make-up of the electronic states", "method": {"name": "r²SCAN, with Löwdin's projections of the states", "program": "our DFT code", "known_error": "In our tests on 61 crystals, our DFT code and VASP agreed within 0.05 eV on a centre and 1 point on a share nine times in ten, but another choice of orbitals often changes a share by 10 to 60% of itself, and typically moves a centre by 0.1 eV, or by 0.3 for an early metal's d and 0.7 for a metal's p."}, "notes": ["Our DFT code projects the states on free atoms' orbitals, made orthogonal by Löwdin's method, and our own script averages over energy, so counts and shares are approximate.", "A shell's centre is the mean energy of the middle 80% of its filled states, over all its element's atoms, and its marks are the means around their 10% and 90% points. Its count includes its share of the bonds, so a formally empty shell has one too.", "Energies are from the valence-band top, and states are counted down to −12 eV. A shell may have gaps between its marks, so its centre is a mean and needn't be a level. Weight in a distant band can pull a mark far out, and the centre too.", "The shares of the highest filled and the lowest empty state are means over any states that are degenerate with them. Those within 0.3 eV can differ, since a flatter band nearby can outweigh that state.", "The rest of the states lies in shells that aren't named, such as most elements' outer s, or in no orbital, as between the atoms. Most metals' empty p shells aren't projected on, so their neighbours' counts and shares take in part of that weight.", "The remaining notes are on the crystal's structure and ground state.", "The gap in r²SCAN is typically 20 to 30% too narrow, by our tests."], "structure": {"cell": {"a": 6.973, "b": 8.359, "c": 4.79}, "sites": [["Mg", "8g", 0.2095, 0.1413, 0.25], ["Ru", "4c", 0, 0.8677, 0.25], ["H", "8f", 0, 0.2785, 0.5155], ["H", "8g", 0.2405, 0.8875, 0.25]], "relaxed_in": "r²SCAN", "starting_structure": "a measured one, of the deuterated compound, from the Crystallography Open Database"}, "values": {"filled_shells": {"Ru 4d": {"electrons_per_atom": 7.9, "centre_eV": -2.39, "lower_mark_eV": -5.4, "upper_mark_eV": -1.0}, "H 1s": {"electrons_per_atom": 1.3, "centre_eV": -5.2, "lower_mark_eV": -7.6, "upper_mark_eV": -2.2}}, "shares_within_0.3_eV_of_the_valence_band_top_percent": {"Ru 4d": 36, "H 1s": 34, "the rest": 30}, "shares_within_0.3_eV_of_the_conduction_band_bottom_percent": {"Ru 4d": 54, "H 1s": 27, "the rest": 19}, "shares_of_the_highest_filled_state_percent": {"H 1s": 37, "Ru 4d": 34, "the rest": 29}, "shares_of_the_lowest_empty_state_percent": {"Ru 4d": 58, "H 1s": 26, "the rest": 16}}, "ground_state": {"method": "r²SCAN", "program": "our DFT code", "energy_above_hull_meV_per_atom": 0, "magnetic_order": "none"}, "run_times": {"this_property": ["Our DFT code, r²SCAN single point with density of states (14 atoms, 150 k-points, 1,452-point k-mesh for the density of states): 10 s on 16 vCPUs (AMD EPYC)."]}}